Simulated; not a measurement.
{"formula": "ZrPtAl5", "space_group": "P4/mmm", "property": "Bader charges", "method": {"name": "r²SCAN, with Bader's analysis of the density", "program": "our DFT code", "known_error": "In our tests on over 100 crystals, our DFT code's and VASP's mean charges of an element differed by 0.01 e in the median, and by about 0.3 e at most, in perchlorates, where our DFT code's match a calculation with all the electrons."}, "notes": ["Sites are numbered by element in the order of the structure's list, and are given only where an element's atoms differ by 0.05 e or more.", "A Bader charge is not an oxidation state: in a salt it's usually smaller, and in an alloy it also counts how the atoms share the space.", "Our own script averages the atoms' charges, and gives any maximum of the density on a bond between two like atoms of a non-metal or metalloid to those atoms.", "Electrons between the atoms, as in an electride, count as an atom's unless the density has a maximum there.", "The values leave out spin–orbit coupling."], "structure": {"cell": {"a": 4.214, "c": 6.766}, "sites": [["Zr", "1a", 0, 0, 0], ["Pt", "1b", 0, 0, 0.5], ["Al", "1c", 0.5, 0.5, 0], ["Al", "4i", 0, 0.5, 0.2925]], "relaxed_in": "r²SCAN", "starting_structure": "a calculated one from the Alexandria database"}, "values": {"mean_charges_e": {"Zr": 0.93, "Pt": -4.55, "Al": 0.72}, "charges_of_unlike_sites_e": {"Al1": -0.21, "Al2": 0.96}, "mean_basin_volumes_Å3": {"Zr": 16.3, "Pt": 38.2, "Al": 13.1}}, "ground_state": {"method": "r²SCAN", "program": "our DFT code", "energy_above_hull_meV_per_atom": 51, "magnetic_order": "none"}, "run_times": {"this_property": ["Our DFT code, r²SCAN single point with Bader charges (7 atoms, 720 k-points): 27 s on 4 vCPUs (Intel Xeon)."]}}